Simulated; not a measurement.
{"series": "Core levels of the products of the adsorption of MoOCl4 on Ru(0001)", "what_changes": "how the surface is ended", "about": "These values are gathered from the members' own records, and the series may have further members that aren't given here. A pair of members is compared in the methods that have both. The methods disagree on it if two put it in opposite orders, each by more than any stated margin, and it's otherwise too close to tell if one is within that margin. Signs are counted likewise. A percentage is null where the mean size is within the margin. Agreement between methods doesn't show that they're right.", "quantities": [{"quantity": "Mo 3d5/2 binding energy from the Fermi level, in eV", "methods_and_checks": ["Plane-wave PAW DFT in VASP 6.6.1, as the difference of total energies with and without a core hole, corrected on a surface for the hole's periodic images. Each functional takes the same structure, which r²SCAN+rVV10 in our DFT code relaxed, mostly from a learned potential's proposal. Each element's binding energies are tied to one measured line, so the functionals' agreement on their size shows little, and it's their changes between members that test them. The runs have a frozen core, and on our test molecules r²SCAN's 2p shifts of Al, Si, P and S were on average 6 to 7% larger than all-electron PySCF's, by up to 0.6 eV, and some metals' were off by as large a share or more. A small shift whose initial- and final-state parts nearly cancel can be off by a larger one. A member with unlike atoms of an element gives the sort that its note names. Unless the quantity names an element, that atom can be of another element from one member to the next, as the one that binds comes first. Outside metals each face has its own zero, its vacuum level, so a change of binding energy between faces includes that of their potentials, and spectra wouldn't show it as it stands. Members can differ in their site and coverage, and their own records have the known errors."], "members": [{"member": "bare Ru(0001)", "note": "3d5/2 of Mo in ClMoO, bonded to O and Cl, and to 2 Ru of the surface; its sort is unchecked against measurements", "r²SCAN": 228.63, "RPBE": 228.52, "PBEsol": 228.51}, {"member": "Ru(0001), with a quarter layer of O in hcp hollows (2×2)", "note": "3d5/2 of Mo in Cl3MoO, bonded to O and 3 Cl, and to O and Ru of the surface; its sort is unchecked against measurements", "r²SCAN": 229.3, "RPBE": 229.21, "PBEsol": 229.2}], "agreement": {"margin": 0.1, "all methods": {"on_each_member's_sign": {"agree": 2, "disagree": 0}, "on_each_pair's_order": {"agree": 1, "disagree": 0}}, "RPBE against r²SCAN": {"on_each_member's_sign": {"agree": 2, "disagree": 0}, "on_each_pair's_order": {"agree": 1, "disagree": 0}, "mean_difference": -0.1, "mean_absolute_difference_as_percent_of_the_mean_size": 0.0, "mean_absolute_difference_in_changes_between_members_as_percent_of_their_mean_size": 3.0}, "PBEsol against r²SCAN": {"on_each_member's_sign": {"agree": 2, "disagree": 0}, "on_each_pair's_order": {"agree": 1, "disagree": 0}, "mean_difference": -0.11, "mean_absolute_difference_as_percent_of_the_mean_size": 0.0, "mean_absolute_difference_in_changes_between_members_as_percent_of_their_mean_size": 3.0}}}, {"quantity": "shift from free MoOCl4's Mo bonded to O and 4 Cl, in eV", "methods_and_checks": ["Plane-wave PAW DFT in VASP 6.6.1, as the difference of total energies with and without a core hole, corrected on a surface for the hole's periodic images. Each functional takes the same structure, which r²SCAN+rVV10 in our DFT code relaxed, mostly from a learned potential's proposal. Each element's binding energies are tied to one measured line, so the functionals' agreement on their size shows little, and it's their changes between members that test them. The runs have a frozen core, and on our test molecules r²SCAN's 2p shifts of Al, Si, P and S were on average 6 to 7% larger than all-electron PySCF's, by up to 0.6 eV, and some metals' were off by as large a share or more. A small shift whose initial- and final-state parts nearly cancel can be off by a larger one. A member with unlike atoms of an element gives the sort that its note names. Unless the quantity names an element, that atom can be of another element from one member to the next, as the one that binds comes first. Outside metals each face has its own zero, its vacuum level, so a change of binding energy between faces includes that of their potentials, and spectra wouldn't show it as it stands. Members can differ in their site and coverage, and their own records have the known errors."], "members": [{"member": "bare Ru(0001)", "note": "3d5/2 of Mo in ClMoO, bonded to O and Cl, and to 2 Ru of the surface; counted from free MoOCl4's Mo bonded to O and 4 Cl; its sort is unchecked against measurements", "r²SCAN": -6.4, "RPBE": -6.17, "PBEsol": -5.85}, {"member": "Ru(0001), with a quarter layer of O in hcp hollows (2×2)", "note": "3d5/2 of Mo in Cl3MoO, bonded to O and 3 Cl, and to O and Ru of the surface; counted from free MoOCl4's Mo bonded to O and 4 Cl; its sort is unchecked against measurements", "r²SCAN": -5.56, "RPBE": -5.33, "PBEsol": -5.03}], "agreement": {"margin": 0.1, "all methods": {"on_each_member's_sign": {"agree": 2, "disagree": 0}, "on_each_pair's_order": {"agree": 1, "disagree": 0}}, "RPBE against r²SCAN": {"on_each_member's_sign": {"agree": 2, "disagree": 0}, "on_each_pair's_order": {"agree": 1, "disagree": 0}, "mean_difference": 0.23, "mean_absolute_difference_as_percent_of_the_mean_size": 3.8, "mean_absolute_difference_in_changes_between_members_as_percent_of_their_mean_size": 0.0}, "PBEsol against r²SCAN": {"on_each_member's_sign": {"agree": 2, "disagree": 0}, "on_each_pair's_order": {"agree": 1, "disagree": 0}, "mean_difference": 0.54, "mean_absolute_difference_as_percent_of_the_mean_size": 9.0, "mean_absolute_difference_in_changes_between_members_as_percent_of_their_mean_size": 2.4}}}, {"quantity": "Cl 2p3/2 binding energy from the Fermi level, in eV", "methods_and_checks": ["Plane-wave PAW DFT in VASP 6.6.1, as the difference of total energies with and without a core hole, corrected on a surface for the hole's periodic images. Each functional takes the same structure, which r²SCAN+rVV10 in our DFT code relaxed, mostly from a learned potential's proposal. Each element's binding energies are tied to one measured line, so the functionals' agreement on their size shows little, and it's their changes between members that test them. The runs have a frozen core, and on our test molecules r²SCAN's 2p shifts of Al, Si, P and S were on average 6 to 7% larger than all-electron PySCF's, by up to 0.6 eV, and some metals' were off by as large a share or more. A small shift whose initial- and final-state parts nearly cancel can be off by a larger one. A member with unlike atoms of an element gives the sort that its note names. Unless the quantity names an element, that atom can be of another element from one member to the next, as the one that binds comes first. Outside metals each face has its own zero, its vacuum level, so a change of binding energy between faces includes that of their potentials, and spectra wouldn't show it as it stands. Members can differ in their site and coverage, and their own records have the known errors."], "members": [{"member": "bare Ru(0001)", "note": "2p3/2 of Cl, bonded to 3 Ru of the surface; its sort is unchecked against measurements", "r²SCAN": 198.83, "RPBE": 198.91, "PBEsol": 198.98}, {"member": "Ru(0001), with a quarter layer of O in hcp hollows (2×2)", "note": "2p3/2 of Cl, bonded to 3 Ru of the surface; its sort is unchecked against measurements", "r²SCAN": 198.41, "RPBE": 198.51, "PBEsol": 198.59}], "agreement": {"margin": 0.1, "all methods": {"on_each_member's_sign": {"agree": 2, "disagree": 0}, "on_each_pair's_order": {"agree": 1, "disagree": 0}}, "RPBE against r²SCAN": {"on_each_member's_sign": {"agree": 2, "disagree": 0}, "on_each_pair's_order": {"agree": 1, "disagree": 0}, "mean_difference": 0.09, "mean_absolute_difference_as_percent_of_the_mean_size": 0.0, "mean_absolute_difference_in_changes_between_members_as_percent_of_their_mean_size": 4.8}, "PBEsol against r²SCAN": {"on_each_member's_sign": {"agree": 2, "disagree": 0}, "on_each_pair's_order": {"agree": 1, "disagree": 0}, "mean_difference": 0.165, "mean_absolute_difference_as_percent_of_the_mean_size": 0.1, "mean_absolute_difference_in_changes_between_members_as_percent_of_their_mean_size": 7.1}}}, {"quantity": "shift from free MoOCl4's Cl bonded to Mo, in eV", "methods_and_checks": ["Plane-wave PAW DFT in VASP 6.6.1, as the difference of total energies with and without a core hole, corrected on a surface for the hole's periodic images. Each functional takes the same structure, which r²SCAN+rVV10 in our DFT code relaxed, mostly from a learned potential's proposal. Each element's binding energies are tied to one measured line, so the functionals' agreement on their size shows little, and it's their changes between members that test them. The runs have a frozen core, and on our test molecules r²SCAN's 2p shifts of Al, Si, P and S were on average 6 to 7% larger than all-electron PySCF's, by up to 0.6 eV, and some metals' were off by as large a share or more. A small shift whose initial- and final-state parts nearly cancel can be off by a larger one. A member with unlike atoms of an element gives the sort that its note names. Unless the quantity names an element, that atom can be of another element from one member to the next, as the one that binds comes first. Outside metals each face has its own zero, its vacuum level, so a change of binding energy between faces includes that of their potentials, and spectra wouldn't show it as it stands. Members can differ in their site and coverage, and their own records have the known errors."], "members": [{"member": "bare Ru(0001)", "note": "2p3/2 of Cl, bonded to 3 Ru of the surface; counted from free MoOCl4's Cl bonded to Mo; its sort is unchecked against measurements", "r²SCAN": -1.91, "RPBE": -1.9, "PBEsol": -1.66}, {"member": "Ru(0001), with a quarter layer of O in hcp hollows (2×2)", "note": "2p3/2 of Cl, bonded to 3 Ru of the surface; counted from free MoOCl4's Cl bonded to Mo; its sort is unchecked against measurements", "r²SCAN": -2.17, "RPBE": -2.15, "PBEsol": -1.92}], "agreement": {"margin": 0.1, "all methods": {"on_each_member's_sign": {"agree": 2, "disagree": 0}, "on_each_pair's_order": {"agree": 1, "disagree": 0}}, "RPBE against r²SCAN": {"on_each_member's_sign": {"agree": 2, "disagree": 0}, "on_each_pair's_order": {"agree": 1, "disagree": 0}, "mean_difference": 0.015, "mean_absolute_difference_as_percent_of_the_mean_size": 0.7, "mean_absolute_difference_in_changes_between_members_as_percent_of_their_mean_size": 3.8}, "PBEsol against r²SCAN": {"on_each_member's_sign": {"agree": 2, "disagree": 0}, "on_each_pair's_order": {"agree": 1, "disagree": 0}, "mean_difference": 0.25, "mean_absolute_difference_as_percent_of_the_mean_size": 12.3, "mean_absolute_difference_in_changes_between_members_as_percent_of_their_mean_size": 0.0}}}, {"quantity": "O 1s binding energy from the Fermi level, in eV", "methods_and_checks": ["Plane-wave PAW DFT in VASP 6.6.1, as the difference of total energies with and without a core hole, corrected on a surface for the hole's periodic images. Each functional takes the same structure, which r²SCAN+rVV10 in our DFT code relaxed, mostly from a learned potential's proposal. Each element's binding energies are tied to one measured line, so the functionals' agreement on their size shows little, and it's their changes between members that test them. The runs have a frozen core, and on our test molecules r²SCAN's 2p shifts of Al, Si, P and S were on average 6 to 7% larger than all-electron PySCF's, by up to 0.6 eV, and some metals' were off by as large a share or more. A small shift whose initial- and final-state parts nearly cancel can be off by a larger one. A member with unlike atoms of an element gives the sort that its note names. Unless the quantity names an element, that atom can be of another element from one member to the next, as the one that binds comes first. Outside metals each face has its own zero, its vacuum level, so a change of binding energy between faces includes that of their potentials, and spectra wouldn't show it as it stands. Members can differ in their site and coverage, and their own records have the known errors."], "members": [{"member": "bare Ru(0001)", "note": "1s of O in ClMoO, bonded to Mo, and to Ru of the surface; its sort is unchecked against measurements", "r²SCAN": 529.77, "RPBE": 529.84, "PBEsol": 530.03}, {"member": "Ru(0001), with a quarter layer of O in hcp hollows (2×2)", "note": "1s of O in Cl3MoO, bonded to Mo; its sort is unchecked against measurements", "r²SCAN": 530.11, "RPBE": 530.13, "PBEsol": 530.28}], "agreement": {"margin": 0.1, "all methods": {"on_each_member's_sign": {"agree": 2, "disagree": 0}, "on_each_pair's_order": {"agree": 1, "disagree": 0}}, "RPBE against r²SCAN": {"on_each_member's_sign": {"agree": 2, "disagree": 0}, "on_each_pair's_order": {"agree": 1, "disagree": 0}, "mean_difference": 0.045, "mean_absolute_difference_as_percent_of_the_mean_size": 0.0, "mean_absolute_difference_in_changes_between_members_as_percent_of_their_mean_size": 14.7}, "PBEsol against r²SCAN": {"on_each_member's_sign": {"agree": 2, "disagree": 0}, "on_each_pair's_order": {"agree": 1, "disagree": 0}, "mean_difference": 0.215, "mean_absolute_difference_as_percent_of_the_mean_size": 0.0, "mean_absolute_difference_in_changes_between_members_as_percent_of_their_mean_size": 26.5}}}, {"quantity": "shift from free MoOCl4's O bonded to Mo, in eV", "methods_and_checks": ["Plane-wave PAW DFT in VASP 6.6.1, as the difference of total energies with and without a core hole, corrected on a surface for the hole's periodic images. Each functional takes the same structure, which r²SCAN+rVV10 in our DFT code relaxed, mostly from a learned potential's proposal. Each element's binding energies are tied to one measured line, so the functionals' agreement on their size shows little, and it's their changes between members that test them. The runs have a frozen core, and on our test molecules r²SCAN's 2p shifts of Al, Si, P and S were on average 6 to 7% larger than all-electron PySCF's, by up to 0.6 eV, and some metals' were off by as large a share or more. A small shift whose initial- and final-state parts nearly cancel can be off by a larger one. A member with unlike atoms of an element gives the sort that its note names. Unless the quantity names an element, that atom can be of another element from one member to the next, as the one that binds comes first. Outside metals each face has its own zero, its vacuum level, so a change of binding energy between faces includes that of their potentials, and spectra wouldn't show it as it stands. Members can differ in their site and coverage, and their own records have the known errors."], "members": [{"member": "bare Ru(0001)", "note": "1s of O in ClMoO, bonded to Mo, and to Ru of the surface; counted from free MoOCl4's O bonded to Mo; its sort is unchecked against measurements", "r²SCAN": -4.3, "RPBE": -4.22, "PBEsol": -3.91}, {"member": "Ru(0001), with a quarter layer of O in hcp hollows (2×2)", "note": "1s of O in Cl3MoO, bonded to Mo; counted from free MoOCl4's O bonded to Mo; its sort is unchecked against measurements", "r²SCAN": -3.8, "RPBE": -3.77, "PBEsol": -3.54}], "agreement": {"margin": 0.1, "all methods": {"on_each_member's_sign": {"agree": 2, "disagree": 0}, "on_each_pair's_order": {"agree": 1, "disagree": 0}}, "RPBE against r²SCAN": {"on_each_member's_sign": {"agree": 2, "disagree": 0}, "on_each_pair's_order": {"agree": 1, "disagree": 0}, "mean_difference": 0.055, "mean_absolute_difference_as_percent_of_the_mean_size": 1.4, "mean_absolute_difference_in_changes_between_members_as_percent_of_their_mean_size": 10.0}, "PBEsol against r²SCAN": {"on_each_member's_sign": {"agree": 2, "disagree": 0}, "on_each_pair's_order": {"agree": 1, "disagree": 0}, "mean_difference": 0.325, "mean_absolute_difference_as_percent_of_the_mean_size": 8.0, "mean_absolute_difference_in_changes_between_members_as_percent_of_their_mean_size": 26.0}}}, {"quantity": "shift from the substrate's own line, of a surface atom that the species has changed, in eV", "methods_and_checks": ["Plane-wave PAW DFT in VASP 6.6.1, as the difference of total energies with and without a core hole, corrected on a surface for the hole's periodic images. Each functional takes the same structure, which r²SCAN+rVV10 in our DFT code relaxed, mostly from a learned potential's proposal. Each element's binding energies are tied to one measured line, so the functionals' agreement on their size shows little, and it's their changes between members that test them. The runs have a frozen core, and on our test molecules r²SCAN's 2p shifts of Al, Si, P and S were on average 6 to 7% larger than all-electron PySCF's, by up to 0.6 eV, and some metals' were off by as large a share or more. A small shift whose initial- and final-state parts nearly cancel can be off by a larger one. A member with unlike atoms of an element gives the sort that its note names. Unless the quantity names an element, that atom can be of another element from one member to the next, as the one that binds comes first. Outside metals each face has its own zero, its vacuum level, so a change of binding energy between faces includes that of their potentials, and spectra wouldn't show it as it stands. Members can differ in their site and coverage, and their own records have the known errors."], "members": [{"member": "bare Ru(0001)", "note": "3d5/2 of surface Ru bonded to 9 Ru, and to O of the species; its sort is unchecked against measurements", "r²SCAN": -0.06, "RPBE": -0.06, "PBEsol": -0.04}, {"member": "Ru(0001), with a quarter layer of O in hcp hollows (2×2)", "note": "3d5/2 of surface Ru bonded to 9 Ru, and to Cl of the species; its sort is unchecked against measurements", "r²SCAN": -0.32, "RPBE": -0.28, "PBEsol": -0.26}], "agreement": {"margin": 0.1, "all methods": {"on_each_member's_sign": {"agree": 1, "disagree": 0, "too_close_to_tell": 1}, "on_each_pair's_order": {"agree": 1, "disagree": 0}}, "RPBE against r²SCAN": {"on_each_member's_sign": {"agree": 1, "disagree": 0, "too_close_to_tell": 1}, "on_each_pair's_order": {"agree": 1, "disagree": 0}, "mean_difference": 0.02, "mean_absolute_difference_as_percent_of_the_mean_size": 10.5, "mean_absolute_difference_in_changes_between_members_as_percent_of_their_mean_size": 15.4}, "PBEsol against r²SCAN": {"on_each_member's_sign": {"agree": 1, "disagree": 0, "too_close_to_tell": 1}, "on_each_pair's_order": {"agree": 1, "disagree": 0}, "mean_difference": 0.04, "mean_absolute_difference_as_percent_of_the_mean_size": 21.1, "mean_absolute_difference_in_changes_between_members_as_percent_of_their_mean_size": 15.4}}}]}